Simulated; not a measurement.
{"formula": "BN", "space_group": "P6_3/mmc", "property": "spin–orbit splittings at the band edges", "method": {"name": "r²SCAN with spin–orbit coupling", "program": "dft", "known_error": "In our tests on 11 semiconductors with no atom heavier than tellurium, r²SCAN's split-off energies were typically 5% under the measured ones (in Carrier and Wei, arXiv:cond-mat/0403409), while its gaps are usually too narrow, and its spin splittings have had only one test against measurement (Sakano et al., arXiv:1205.3005)."}, "notes": ["The bands, and so the gap, were made self-consistent with spin–orbit coupling, with no atom moved.", "The crystal has an inversion, which with time reversal keeps every level twofold, so no band's spins are split.", "Coordinates of k are in the reciprocal axes of the conventional cell.", "The remaining notes are on the crystal's structure and ground state.", "A crystal with this formula and space group has been made, but this one began from another, predicted structure, and needn't have the same arrangement of atoms.", "The gap in r²SCAN+rVV10 is typically 20 to 30% too narrow, by our tests."], "structure": {"cell": {"a": 2.5, "c": 6.587}, "sites": [["B", "2b", 0, 0, 0.25], ["N", "2c", "1/3", "2/3", 0.25]], "relaxed_in": "r²SCAN+rVV10", "starting_structure": "a calculated one from the Alexandria database"}, "values": {"r²SCAN_gap_without_the_coupling_eV": 4.15, "r²SCAN_gap_with_the_coupling_eV": 4.14, "valence_top_at": "near k = (0.31, 0.31, 0)", "conduction_bottom_at": "K", "valence_spin_splitting_meV": 0, "valence_spin_splitting_coefficient_α_eV_Å": 0, "conduction_spin_splitting_meV": 0, "conduction_spin_splitting_coefficient_α_eV_Å": 0}, "measured": ["Measured: band gap 6.4 eV (hexagonal, approximate).", "Measured: band gap 6.0 eV (hexagonal, direct)."], "ground_state": {"method": "r²SCAN+rVV10", "program": "dft", "energy_above_hull_meV_per_atom": 0, "magnetic_order": "none"}, "notes_on_the_results": {"notes": ["Without the coupling, neither edge is a threefold level that lies clear of the other bands, so no split-off energy is given."]}, "run_times": {"this_property": ["r²SCAN single point, 2 runs (4 atoms): 3 s (324 k-points) and 4 s (1,350 k-points) on 4 vCPUs (AMD EPYC).", "r²SCAN single point with band energies, 4 runs (4 atoms, 324 k-points): from 3 s (bands at 15 k-points) to 5 s (bands at 158 k-points) on 4 vCPUs (AMD EPYC), summing to 15 s.", "r²SCAN+SOC single point with band energies (4 atoms, 324 k-points, with a search for the band edges over many further k-points): 6 s on 4 vCPUs (AMD EPYC).", "Together these used 1.9 vCPU-minutes."]}}